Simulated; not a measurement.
{"formula": "Pd2HfTe3", "space_group": "P2_1/m", "property": "relaxed structure and formation energy", "method": {"name": "r²SCAN+rVV10", "program": "dft", "known_error": "On layered crystals in our tests, it missed measured formation enthalpies by 0.08 eV per atom and volumes by 1.9% on average. Its competing phases and elements may have used any of our builds. Put on one zero, their energies agreed within 0.13 meV per atom in nine of ten, but about one magnetic run in fifty ended in another state."}, "notes": ["The values with spin–orbit coupling rest on a further run, with no atom moved. All the others leave it out.", "The hull is built from a list of measured and predicted phases of these elements, in the same method. Most of those were relaxed by a learned potential and then loosely by DFT, which in a few left the potential's cell as it was.", "In our tests the cohesive energies of 22 transition metals missed by 0.4 eV per atom on average, and a compound carries its elements' errors in proportion.", "The states at the Fermi level are averaged over about 0.1 eV.", "A label such as Pd1 counts that element's sites, in the structure's order.", "The formation energy is relative to fcc Pd (ferromagnetic in r²SCAN+rVV10, unlike the real metal; the moments lower that metal by about 10 meV per Pd atom), hcp Hf and trigonal Te.", "Our list of phases has no other structure of this formula, so none was compared."], "structure": {"cell": {"a": 7.504, "b": 3.962, "c": 10.583, "beta": 103.6}, "sites": [["Pd", "2e", 0.0608, 0.25, 0.4295], ["Pd", "2e", 0.5991, 0.25, 0.0881], ["Hf", "2e", 0.1994, 0.25, 0.705], ["Te", "2e", 0.5779, 0.25, 0.8289], ["Te", "2e", 0.7011, 0.25, 0.4815], ["Te", "2e", 0.9718, 0.25, 0.1653]], "relaxed_in": "r²SCAN+rVV10", "before_relaxation": {"source": "a calculated one from the Alexandria database", "space_group": "P2_1/m", "cell": {"a": 7.485, "b": 3.966, "c": 11.404, "beta": 107.4}, "sites": [["Pd", "2e", 0.0667, 0.25, 0.4378], ["Pd", "2e", 0.6045, 0.25, 0.0898], ["Hf", "2e", 0.2007, 0.25, 0.703], ["Te", "2e", 0.5863, 0.25, 0.8451], ["Te", "2e", 0.6868, 0.25, 0.4616], ["Te", "2e", 0.9857, 0.25, 0.1884]]}}, "values": {"formation_energy_eV_per_atom": -0.625, "energy_above_hull_meV_per_atom": 63, "cohesive_energy_eV_per_atom": 4.47, "band_gap_eV": 0.0, "states_at_fermi_level_per_eV_per_atom": 0.63, "unenhanced_sommerfeld_coefficient_mJ_per_K2_per_mol_of_atoms": 1.47, "density_g_per_cm3": 8.41, "volume_Å3_per_atom": 25.49, "magnetic_order": "none", "formation_energy_with_spin_orbit_eV_per_atom": -0.621, "band_gap_with_spin_orbit_eV": 0.0, "states_at_fermi_level_with_spin_orbit_per_eV_per_atom": 0.62, "dimensions_of_bonding": 2, "is_polar": false, "nearest_neighbours_Å": {"Pd–Te": 2.65, "Hf–Te": 2.84}, "neighbours": {"Pd1": "4 Te (2 at 2.69, 1 at 2.72 and 1 at 2.88 Å), 2 Pd at 2.76 Å and 3 Hf (1 at 2.86 and 2 at 2.91 Å) [PdTe₄ tetrahedron, angles 95 to 121°]", "Pd2": "4 Te (2 at 2.65, 1 at 2.71 and 1 at 2.72 Å), 2 Pd at 2.88 Å and 2 Hf at 3.07 Å [PdTe₄ tetrahedron, angles 97 to 117°]", "Hf": "5 Te (1 at 2.84, 2 at 2.88 and 2 at 3.01 Å) and 5 Pd (1 at 2.86, 2 at 2.91 and 2 at 3.07 Å) [1 more Te at 3.93 Å]", "Te1": "3 Pd (2 at 2.65 and 1 at 2.71 Å) and 1 Hf at 2.84 Å", "Te2": "3 Pd (2 at 2.69 and 1 at 2.88 Å) and 2 Hf at 3.01 Å", "Te3": "2 Pd at 2.72 Å and 2 Hf at 2.88 Å"}, "shortest_distances_of_other_pairs_Å": {"Hf–Hf": 3.96}, "lowest_mixture_of_other_formulas": [{"formula": "Pd3Te2", "space_group": "R32", "share_of_atoms": 0.486, "formation_energy_eV_per_atom": -0.389, "structure_is_from": "OQMD"}, {"formula": "HfTe2", "space_group": "P-3m1", "share_of_atoms": 0.458, "formation_energy_eV_per_atom": -0.981, "structure_is_from": "the Materials Project"}, {"formula": "HfPd3", "space_group": "P6_3/mmc", "share_of_atoms": 0.056, "formation_energy_eV_per_atom": -0.893, "structure_is_from": "the Materials Project"}], "energy_above_that_mixture_meV_per_atom": 63}, "notes_on_the_results": {"notes": ["DFT reaches this structure both by itself and after a learned potential has taken the relaxation's first steps. No distortion of lower symmetry was looked for, except any that an order of spins or orbitals brings, so the crystal may be unstable against one.", "Through its 4 Te, Pd1 shares edges with 2 Pd and 3 Hf, and corners with 3 Pd (Pd–Te–Pd 95 to 107°) and 2 Hf. Through its 4 Te, Pd2 shares edges with 2 Pd and 2 Hf, and corners with 3 Pd (Pd–Te–Pd 97 to 107°) and 1 Hf. Through its 5 Te, Hf shares edges with 5 Pd and 2 Hf, and corners with 3 Pd.", "The strongest bonds, judged by their lengths, form layers, and the shortest contact between those is Te–Te at 3.71 Å.", "No lower state came from starting with parallel or opposed spins."]}, "run_times": {"relaxation_and_ground_state": ["The learned potential PET-MAD, first guess at the structure, which DFT may not use (12 atoms): 10 s on 4 vCPUs (AMD EPYC).", "r²SCAN+rVV10 single point, 2 runs (12 atoms, 30 k-points, spin-polarised): 27 to 28 s each on 4 vCPUs (Intel Xeon).", "r²SCAN+rVV10 single point, 10 runs (light settings): from 9 s (12 atoms, 120 k-points) to 57 s (24 atoms, 60 k-points, spin-polarised) on 16 vCPUs (Intel Xeon), summing to 4.5 min.", "r²SCAN+rVV10 relaxation, 4 runs (12 atoms): from 8 s (48 k-points, 4 steps) to 52 s (320 k-points, 6 steps) on 16 vCPUs (Intel Xeon), summing to 1.9 min.", "r²SCAN+rVV10 single point with band energies (12 atoms, 144 k-points, bands at 234 k-points): 28 s on 16 vCPUs (Intel Xeon).", "r²SCAN+rVV10 single point with density of states (12 atoms, 70 k-points, 560-point k-mesh for the density of states): 22 s on 16 vCPUs (Intel Xeon).", "r²SCAN+rVV10+SOC single point with density of states (12 atoms, 70 k-points, 560-point k-mesh for the density of states): 79 s on 16 vCPUs (Intel Xeon).", "Together these used 2.3 vCPU-hours."]}}